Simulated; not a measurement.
{"formula": "Bi2Ti4O11", "space_group": "C2/c", "property": "point defect", "of": {"defect": "interstitial H"}, "method": {"name": "HSE06 supercell at one k-point, with the atoms held where r²SCAN left them after a search in PBEsol, and corrected for its size", "program": "VASP 6.6.1, with our DFT code for the band gap and the permittivities, and pydefect 0.10.1 for the correction", "known_error": "Hydrogen's levels were 0.09 eV from measured ones on average in eight semiconductors, though in wide gaps it came out deep where a shallow state is also seen."}, "notes": ["Charges from +1 to −1 were calculated, in a supercell of 102 atoms whose images lie 9.3 Å apart. There, at one mean-value k-point, away from Γ, VASP relaxed eleven defect structures with PBEsol, and then, with r²SCAN, the best at each charge that the defect held. A relaxation stops, often at its first step in the second functional, once it is predicted to gain under 4 meV more in the first or 8 meV in the second, and that gain is counted. One that runs out of steps may have up to 50 meV left. The size correction (after Kumagai and Oba) uses a static permittivity of 28 to 72 by axis.", "VASP then ran HSE06 on four of the defect's structures and on the perfect cell, with the atoms held. Those are the states that were stable in r²SCAN or might become so, and the hybrid hasn't tested any other charge. The valence-band top is the perfect cell's highest level, moved by r²SCAN's step from its k-point to the true top, and the gap of 3.6 eV is HSE06's by our DFT code. These values leave out spin–orbit coupling, which hardly changes the ground state's gap.", "Only its likeliest places were calculated, so a lower one may have been missed. Only the nearest neighbours are listed, so longer bonds may be left out."], "values": {"host_band_gap_eV": 3.6, "stable_charges": [1, 0, -1], "transition_levels": [{"charges": "+1/0", "above_valence_band_eV": 3.53, "below_conduction_band_eV": 0.07}, {"charges": "0/-1", "above_valence_band_eV": 3.54, "below_conduction_band_eV": 0.06}]}, "structure": {"cell": {"a": 14.673, "b": 3.805, "c": 15, "beta": 93.01}, "sites": [["Bi", "8f", 0.1788, 0.1717, 0.3197], ["Ti", "8f", 0.0522, 0.2508, 0.6403], ["Ti", "8f", 0.1464, 0.26, 0.0171], ["O", "4e", 0, 0.7718, 0.25], ["O", "8f", 0.054, 0.2496, 0.9254], ["O", "8f", 0.0786, 0.2519, 0.1285], ["O", "8f", 0.1376, 0.2469, 0.5345], ["O", "8f", 0.1839, 0.259, 0.7228], ["O", "8f", 0.2308, 0.2335, 0.9171]], "relaxed_in": "r²SCAN", "starting_structure": "a measured one from the Crystallography Open Database"}, "ground_state": {"method": "r²SCAN", "program": "our DFT code", "energy_above_hull_meV_per_atom": 0, "magnetic_order": "none"}, "notes_on_the_results": {"notes": ["As the Fermi level rises through the gap, the defect's charge goes from +1 to 0, then −1. (+1/0) lies 3.53 eV above the valence-band top and 0.07 eV below the conduction-band bottom. (0/−1) lies 3.54 eV above the valence-band top and 0.06 eV below the conduction-band bottom.", "Counting from the valence-band top, the study from r²SCAN's energies, in the same gap, has (+1/−1) at 3.36 eV.", "At a charge of +1, it has 1 O at 0.99 Å. At a charge of 0, with one unpaired electron and 75% of the atoms' spin on two Ti, it has 1 O at 0.99 Å. At a charge of −1, it has 1 Bi at 1.80 Å.", "The charge 0 is stable by only 0.01 eV, which is within this method's error, so it may not be stable at all. The level (0/−1) lies so near the conduction-band bottom that the charge −1 may not be stable. In such a compound of Bi and Ti, HSE06's gap may be too wide as well as too narrow, and the levels' depths err with it.", "The remaining notes are on the crystal's structure and ground state.", "Without spin–orbit coupling, a wide gap in r²SCAN of an oxide of Bi is typically within about 10% of the measured edge of absorption."]}, "run_times": {"this_property": ["Our DFT code, r²SCAN single point (34 atoms, 24 k-points): 19 s on 4 vCPUs (AMD EPYC).", "Our DFT code, HSE06 single point with band energies (34 atoms, 24 k-points, bands at 3 k-points): 5.1 min on 16 vCPUs (AMD EPYC).", "Our DFT code, r²SCAN single point with band energies (34 atoms, 54 k-points, bands at 4 k-points): 12 s on 16 vCPUs (AMD EPYC).", "Our DFT code, r²SCAN DFPT Γ-point phonons, permittivity and Born charges with their ground state (34 atoms, 48 k-points, further k-points of its own for the field's response): 2.9 min on 16 vCPUs (AMD EPYC).", "Our DFT code, r²SCAN DFPT Γ-point phonons with their ground state (34 atoms, 150 k-points): 6.1 min on 16 vCPUs (AMD EPYC).", "pydefect, finite-size charge corrections, 18 runs: 2 to 7 s each on 4 vCPUs (AMD EPYC), summing to 53 s.", "Its runs, timed or not, include those on the perfect crystal, and the semilocal search for the defect's structures."]}}